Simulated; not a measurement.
{"formula": "YSbSe3", "space_group": "P2_1/m", "property": "lattice thermal conductivity", "of": {"temperature_K": 600}, "method": {"name": "the phonons' Boltzmann equation with three-phonon, four-phonon and isotope scattering, and wave-like tunnelling between branches, on forces from r²SCAN+rVV10", "program": "The DFT code, phono3py 4.13 and FourPhonon 1.3, with our own scripts for the force constants", "known_error": "In our test of r²SCAN+rVV10 near 300 K on 14 crystals of layers or chains, and none of molecules, it was typically a factor of 1.4 from the measured value, and mostly too high."}, "notes": ["The crystal is taken as perfectly ordered, and any mixing of its elements on one kind of site, as in a solid solution, would usually lower the conductivity, and greatly if their masses differ widely.", "The conductivity is a mean over directions, for the perfect lattice as it is at 0 K, whether or not that survives to this temperature.", "The force constants were fitted to the forces in 142 randomly displaced supercells, with Born charges found by perturbation theory with r²SCAN.", "Across weak bonds the value is the least sure: in three layered crystals, other random supercells moved it by 11 to 24%, and the ratio of the best direction to the worst by up to 37%.", "The strongest bonds set the cubic forces' share, which says little of a loosely held atom.", "The carriers' medians are weighted by the heat that each mode carries, and that of the free path needn't be the product of the other two. These medians follow whichever modes still carry the heat, so more scattering can raise them.", "The carriers' speed along a direction is only its part that way, and the figures that name no direction are of the mean.", "Branches are counted from the lowest at each wavevector.", "The phonons' mesh has 945 wavevectors, and a listed mode's share of the heat is that of all its equivalent wavevectors together. The modes nearest Γ also stand for the longer waves that the mesh misses, so their shares, and those of the lowest frequencies, depend on the mesh.", "Tunnelling between branches is in the conductivity, and is left out of the shares of the heat and of the medians.", "An element's sites are numbered in the order in which the structure lists them.", "Wavevectors q are in the reciprocal axes of the conventional cell.", "The values leave out spin–orbit coupling.", "The remaining notes are on the crystal's structure and ground state.", "Without spin–orbit coupling, a narrow gap in r²SCAN+rVV10 of a compound of Sb, Te, Hg or Tl can be too wide as well as too narrow."], "values": {"conductivity_W_per_m_K": 1.6, "conductivity_by_axis_W_per_m_K": {"a": 1.6, "b": 2.7, "c": 0.46}, "isotopically_pure_conductivity_W_per_m_K": 1.6, "conductivity_in_100_nm_grains_W_per_m_K": 1.2, "conductivity_by_axis_within_one_100_nm_grain_W_per_m_K": {"a": 1.2, "b": 2.2, "c": 0.31}, "frequency_below_which_heat_is_carried_in_100_nm_grains_cm-1": {"50%": 41, "90%": 103}, "percent_of_heat_by_the_lowest_three_branches_in_100_nm_grains": 72, "lattice_thermal_diffusivity_mm2_per_s": 1.1, "isochoric_heat_capacity_MJ_per_m3_K": 1.45, "heat_carriers": {"median_free_path_nm": 20, "median_speed_km_per_s": 1.8, "median_lifetime_ps": 9.7, "percent_of_heat_capacity_that_carries_half_the_heat": 1.3}, "heat_carriers_along_the_best_direction": {"median_speed_km_per_s": 1.5, "median_lifetime_ps": 8.0, "percent_of_heat_capacity_that_carries_half_the_heat": 1.5}, "heat_carriers_along_the_worst_direction": {"median_speed_km_per_s": 1.1, "median_lifetime_ps": 36, "percent_of_heat_capacity_that_carries_half_the_heat": 0.09}, "frequency_below_which_heat_is_carried_cm-1": {"50%": 31, "90%": 89}, "percent_of_heat_by_frequency_cm-1": {"0 to 20": 25, "20 to 40": 35, "40 to 60": 20, "60 to 80": 9, "80 to 100": 4, "100 to 120": 2, "120 to 140": 1, "over 140": 4}, "percent_of_heat_by_branch": {"1": 24, "2": 31, "3": 24, "4": 2, "5": 2, "6": 2, "7 to 30": 15}, "modes_that_carry_the_most_heat": [{"branch": 3, "at": "q = (0, 1/15, 0)", "equivalent_wavevectors": 2, "frequency_cm-1": 21, "speed_km_per_s": 3.7, "lifetime_ps": 34, "percent_of_heat": 2.2}, {"branch": 2, "at": "q = (1/9, 0, 0)", "equivalent_wavevectors": 2, "frequency_cm-1": 11, "speed_km_per_s": 2.1, "lifetime_ps": 120, "percent_of_heat": 2.1}, {"branch": 3, "at": "q = (1/9, 0, 0)", "equivalent_wavevectors": 2, "frequency_cm-1": 19, "speed_km_per_s": 3.5, "lifetime_ps": 38, "percent_of_heat": 2.0}, {"branch": 2, "at": "q = (0, 1/15, 0)", "equivalent_wavevectors": 2, "frequency_cm-1": 12, "speed_km_per_s": 2.2, "lifetime_ps": 80, "percent_of_heat": 1.8}, {"branch": 2, "at": "q = (0, 1/15, 1/7)", "equivalent_wavevectors": 4, "frequency_cm-1": 14, "speed_km_per_s": 2.0, "lifetime_ps": 58, "percent_of_heat": 1.7}, {"branch": 3, "at": "q = (1/9, 1/15, 0)", "equivalent_wavevectors": 4, "frequency_cm-1": 28, "speed_km_per_s": 3.5, "lifetime_ps": 19, "percent_of_heat": 1.7}, {"branch": 3, "at": "q = (0, 1/15, 1/7)", "equivalent_wavevectors": 4, "frequency_cm-1": 23, "speed_km_per_s": 3.3, "lifetime_ps": 21, "percent_of_heat": 1.7}, {"branch": 2, "at": "q = (1/9, 0, 1/7)", "equivalent_wavevectors": 2, "frequency_cm-1": 12, "speed_km_per_s": 1.8, "lifetime_ps": 130, "percent_of_heat": 1.5}], "heat_capacity_weighted_anharmonic_linewidth_percent_of_frequency": 3.2, "cubic_forces_at_classical_thermal_displacements_percent_of_harmonic": 27, "four_phonon_percent_of_heat_carrying_phonons_scattering": 10, "tunnelling_percent_of_conductivity": 10}, "structure": {"cell": {"a": 7.237, "b": 4.044, "c": 9.69, "beta": 90.37}, "sites": [["Y", "2e", 0.0745, 0.25, 0.1839], ["Sb", "2e", 0.4128, 0.25, 0.7979], ["Se", "2e", 0.1, 0.25, 0.6569], ["Se", "2e", 0.4211, 0.25, 0.3424], ["Se", "2e", 0.7718, 0.25, 0.9921]], "relaxed_in": "r²SCAN+rVV10", "starting_structure": "a calculated one from the Alexandria database"}, "ground_state": {"method": "r²SCAN+rVV10", "program": "dft", "energy_above_hull_meV_per_atom": 30, "magnetic_order": "none"}, "notes_on_the_results": {"notes": ["The conductivity would be 11% higher without four-phonon scattering, and 4% lower in the relaxation-time approximation.", "Our own correction for the longest sound waves, which phono3py's mesh samples poorly, gives 10% of the conductivity.", "The grains' walls are taken to scatter every phonon. The conductivity in grains includes 0.16 W/(m K) of tunnelling, which was calculated again with the walls' scattering added to the modes' widths. The values by axis within one grain include tunnelling.", "Tunnelling isn't calculated again for the mean values without four-phonon scattering and with one isotope of each element, but is held at 0.16 W/(m K).", "By the fitted force constants, the lowest optical mode at Γ is 49 cm⁻¹, moving the atoms mostly along b, with 65% of its kinetic energy on Sb and 30% on Se (20% on Se2); and the lowest mode of the waves that double the cell, at q = (0, 0, 1/2), is 16 cm⁻¹, moving the atoms mostly along b, with 52% of its kinetic energy on Se (19% on Se1 and 18% on Se3), 26% on Sb and 21% on Y. Under 40 cm⁻¹ the fit can be off by tens of cm⁻¹, and can hide a weak instability. A mode can be low because its atoms are heavy, so these shares needn't show which atom is held most loosely.", "A separate calculation of its harmonic spectrum, by frozen waves, found no imaginary mode at its own wavevectors."]}, "run_times": {"this_property": ["Drawing of randomly displaced supercells: 1 s on 4 vCPUs (AMD EPYC).", "r²SCAN+rVV10 single point, 146 runs: from 6 s (40 atoms, 4 k-points) to 41 s (50 atoms, 24 k-points) on 16 vCPUs, summing to 34 min.", "r²SCAN DFPT permittivity and Born charges with their ground state (10 atoms, 96 k-points, further k-points of its own for the field's response): 2.0 min on 4 vCPUs (Intel Xeon 6975P-C).", "phono3py and FourPhonon, phonon Boltzmann transport with three-phonon scattering and randomly sampled four-phonon processes, after a fit of force constants to given forces (10 atoms, 945 three-phonon q-points): 4.3 min on 16 vCPUs (Intel Xeon).", "Together these used 10 vCPU-hours."]}}